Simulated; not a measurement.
{"formula": "NaF2", "space_group": "Immm", "property": "band gap", "method": {"name": "HSE06, without phonons or spin–orbit coupling", "program": "dft", "known_error": "We have no test on such magnets, and in our tests on 44 magnetic insulators of 3d metals HSE06 missed the measured gap by 0.7 eV on average."}, "notes": ["Whether the gap is direct is judged in the zone of the magnetic cell, which is twice as large as the crystal's primitive cell and folds its bands.", "The remaining notes are on the crystal's structure and ground state.", "r²SCAN can choose the wrong magnetic order, or give one to a crystal that really has none."], "structure": {"cell": {"a": 4.095, "b": 4.295, "c": 4.296}, "sites": [["Na", "2a", 0, 0, 0], ["F", "4h", 0, 0.2272, 0.5]], "relaxed_in": "r²SCAN", "starting_structure": "a calculated one from the Alexandria database"}, "values": {"band_gap_eV": 3.97, "gap_type": "indirect", "least_direct_gap_eV": 4.01, "sizes_of_the_largest_moments_within_atomic_spheres_μB": {"F": 0.46}}, "ground_state": {"method": "r²SCAN", "program": "dft", "energy_above_hull_meV_per_atom": 6, "band_gap_eV": 2.24, "magnetic_order": "antiferromagnetic"}, "notes_on_the_results": {"notes": ["The remaining notes are on the crystal's structure and ground state.", "The crystal's relaxation began in space group C2/m with 3 atoms in the primitive cell, and ended within 0.03 Å of the higher symmetry of space group Immm."]}, "run_times": {"this_property": ["HSE06 single point with band energies (6 atoms, 108 k-points, bands at 6 k-points, spin-polarised): 18 s on 16 vCPUs (Intel Xeon)."]}}